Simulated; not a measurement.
{"formula": "In3GaO6", "space_group": "Ia-3", "property": "electronic permittivity and Born charges", "method": {"name": "HSE06 perturbation theory, with the ions held, on the structure from r²SCAN", "program": "dft", "known_error": "In our tests of HSE06 on 19 crystals without moments, the electronic permittivity was typically 2% from the measured one, and at worst 35% too low."}, "notes": ["Those differ slightly, which adds to the error of any difference between the runs, and can by itself fail a check.", "The indices and the reflectance, at normal incidence, hold well below the gap and above the vibrations, and the polarisability is by Clausius and Mossotti's relation.", "Tensors have x along a and y in the plane of a and b, and a Born tensor is that of the atom at its site's listed position, with a row for each direction of the field.", "The structure's stability wasn't tested in HSE06.", "The remaining notes are on the crystal's structure and ground state.", "The gap of an oxide of Zn, Cd, In or tetravalent Sn in r²SCAN is often half the real one."], "caution": "Some of these results are doubtful; see the notes after them.", "structure": {"cell": {"a": 9.935}, "sites": [["In", "24d", 0.2864, 0, 0.25], ["Ga", "8a", 0, 0, 0], ["O", "48e", 0.0868, 0.1331, 0.6291]], "relaxed_in": "r²SCAN", "starting_structure": "an ordered model of a disordered alloy, made by putting other elements into a structure from the Materials Project or the Crystallography Open Database and relaxing it with the learned potential PET-OMat"}, "values": {"electronic_permittivity": 4.02, "refractive_index": 2.0, "principal_refractive_indices": [2.004, 2.004, 2.004], "birefringence": 0.0, "reflectance_below_the_gap": 0.112, "electronic_polarisability_Å3_per_formula_unit": 14.7, "electronic_permittivity_tensor": [[4.02, 0, 0], [0, 4.02, 0], [0, 0, 4.02]], "born_charges_e": [{"site": "In", "mean": 3.25, "tensor": [[3.24, 0, 0], [0, 3.06, 0.21], [0, 0.28, 3.46]]}, {"site": "Ga", "mean": 3.39, "tensor": [[3.39, -0.4, -0.26], [-0.26, 3.39, -0.4], [-0.4, -0.26, 3.39]]}, {"site": "O", "mean": -2.19, "tensor": [[-2.06, 0.03, 0.1], [-0.01, -2.11, -0.23], [0.06, -0.2, -2.41]]}]}, "ground_state": {"method": "r²SCAN", "program": "dft", "energy_above_hull_meV_per_atom": 39, "magnetic_order": "none"}, "notes_on_the_results": {"notes": ["The field's k-mesh was a little too coarse. So HSE06's response is corrected by two thirds of the change that r²SCAN shows from that mesh to a converged one, since HSE06's electronic permittivity changed by about that share in our tests. Uncorrected, the mean electronic permittivity is 3.96.", "The remaining notes are on the crystal's structure and ground state.", "Another structure of this formula, one from Alexandria in space group R-3, lies 19 meV per atom below the crystal."]}, "run_times": {"this_property": ["HSE06 single point (40 atoms, 2×2×2 k-mesh): 20 s on 16 vCPUs (AMD EPYC).", "HSE06 DFPT permittivity and Born charges with their ground state (40 atoms, 2×2×2 k-mesh): 6.5 min on 16 vCPUs (AMD EPYC).", "r²SCAN DFPT permittivity and Born charges with their ground state (40 atoms, 2×2×2 k-mesh): 67 s on 16 vCPUs (AMD EPYC).", "r²SCAN DFPT permittivity and Born charges with their ground state (40 atoms, 32 k-points, 32-point k-mesh for the density and further k-points of its own for the field's response): 74 s on 16 vCPUs (AMD EPYC).", "Together these used 2.4 vCPU-hours."]}}